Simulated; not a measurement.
{"formula": "Ca4PdZn3", "space_group": "Pmm2", "property": "optical response and colour of a metal", "method": {"name": "r²SCAN", "program": "dft", "known_error": "In our tests on 21 metals, its reflectance near 633 nm missed the measured one by 4 percentage points in the median, but by 19 to 28 in copper, TiN and AuAl₂, and in an earlier test by 38 in VN."}, "notes": ["The spectrum is that of independent particles, without local fields or spin–orbit coupling. The free electrons' damping isn't calculated, but taken as 0.1 eV. The transitions between bands are smeared by 0.1 eV, and their lifetimes, which would smooth peaks and dips, are left out.", "A reflectance is a flat surface's at normal incidence, and the colour is that of its mirror reflection in daylight. They and ε are means over polarisations. The film is free-standing and has that mean ε, and the sunlight is AM1.5G. The sphere is far smaller than the wavelength, and a value for a range is a mean over photon energy.", "The lowest plasmon is taken as the first energy at which ε₁ rises through zero with an ε₂ under 2, or under 5 if that zero is sharp. The strongest peak of energy loss can lie far higher. Over 8 eV ε₁ often grazes zero, so the plasmon can be many eV wide, and another zero could have counted. Its energy hasn't been tested against measurement."], "structure": {"cell": {"a": 4.177, "b": 4.375, "c": 11.137}, "sites": [["Ca", "1a", 0, 0, 0], ["Ca", "1b", 0, 0.5, 0.2988], ["Ca", "1c", 0.5, 0, 0.5171], ["Ca", "1d", 0.5, 0.5, 0.7939], ["Pd", "1a", 0, 0, 0.715], ["Zn", "1b", 0, 0.5, 0.5922], ["Zn", "1c", 0.5, 0, 0.2144], ["Zn", "1d", 0.5, 0.5, 0.0892]], "relaxed_in": "r²SCAN", "starting_structure": "a calculated one from the Alexandria database"}, "values": {"unscreened_plasma_energy_of_free_electrons_eV": 4.03, "least_unscreened_plasma_energy_over_polarisations_eV": 3.08, "polarisation_of_plasmon_and_onset": "along b", "lowest_plasmon_eV": 10.52, "interband_onset_eV": null, "reflectance_percent": {"450 nm": 59, "550 nm": 70, "633 nm": 68, "650 nm": 70}, "permittivity_at_633_nm": {"ε1": -9.5, "ε2": 9.0}, "interband_ε2": {"0.5 eV": 89, "0.75 eV": 43, "1 eV": 24, "1.25 eV": 18, "1.5 eV": 16, "2 eV": 9.0, "3 eV": 3.9, "5 eV": 3.3}, "plasmonic_quality_−ε1/ε2_at_633_nm": 1.1, "colour_CIELAB": {"L*": 86, "a*": -5, "b*": 7, "C*": 9}, "sunlight_absorbed_by_an_opaque_piece_percent": 29, "daylight_through_a_10_nm_film_percent": 43, "width_of_hyperbolic_range_eV": 0.0, "absorption_of_a_small_sphere_in_water_um2_per_um3": {"400 to 700 nm": 41, "700 to 1350 nm": 5.0}, "mean_interband_ε2_from_800_to_2500_nm": 32}, "ground_state": {"method": "r²SCAN", "program": "dft", "energy_above_hull_meV_per_atom": 6, "magnetic_order": "none"}, "notes_on_the_results": {"notes": ["The free electrons' plasma energy is 4.03 eV (4.0 along a, 4.8 along b and 3.1 along c). The plasmon is given for light polarised along b, where the crystal conducts best. That polarisation's ε₁ first rises through zero at 4.26 eV, but with an ε₂ of 2.8 that is too damped to count as a plasmon. With such a loss a zero counts only if its width is under a fifth of its energy, and this one's width is 1.66 eV. The lowest zero that is sharp, or has little loss, is the plasmon at 10.52 eV.", "Up to 8 eV, the mean ε₂ of the transitions between bands has a local peak of 3.5 at 4.8 eV. For light polarised along b, the ε₂ of the transitions between bands is already over 1 at 0.3 eV, the lowest energy that is looked at, so no onset is given. A clear window, in which it stays under 1 just above the plasmon, is looked for only where the plasmon lies under 5 eV.", "At 633 nm, by axis, ε is −5.7 + 8.7i along a, −13 + 6.7i along b and −10 + 12i along c. Depending on the polarisation, it reflects 57% along a, 79% along b and 67% along c, a contrast of 21 points by the unrounded values.", "Between 0.5 and 5 eV, a small sphere of it in water absorbs with its most prominent peak at 3.72 eV, where its cross-section for each volume is 99 μm² per μm³ and ε is −2.0 + 2.7i for the polarisation that absorbs most. The sphere's plasmon needs ε₁ near −3.5 and a small ε₂.", "From 4.26 eV to 5.09 eV, ε₁ is negative for one polarisation and positive for another, and that is the widest of several such stretches. But to count as hyperbolic it has to be larger in size than ε₂ in both, and no such range is 0.05 eV wide. Within that stretch it comes nearest at 4.76 eV, where ε is 0.50 + 3.2i along a, −0.97 + 4.1i along b and −0.31 + 3.2i along c."]}, "run_times": {"this_property": ["r²SCAN single point with independent-particle optics (8 atoms, 288 k-points, 82 empty bands): 23 min on 4 vCPUs (AMD EPYC)."]}}